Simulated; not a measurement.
{"formula": "BP", "space_group": "F-43m", "property": "a dopant's or impurity's charge states, levels and formation energy", "of": {"defect": "In on B's site"}, "series": ["Guests on B's site in BP (F-43m)", "In on B's site in different crystals"], "results": {"r²SCAN": {"method": {"name": "r²SCAN supercell at one k-point, searched from several starting structures in PBEsol, corrected for its size, and set against HSE06's band edges, with the energies of the states that are stable or nearly so from a larger supercell of 128 atoms at four k-points", "program": "VASP 6.6.1 for the supercells and the alignment of the band edges, and our DFT code for the host's permittivities, gap in HSE06 and competing phases, with our own scripts for the search, the relaxations and the size correction", "known_error": "As it's run here, against 16 measured levels of s and p elements on a site (12 in Si or Ge), this method was 0.09 eV off on average, or 7% of the gap (34% at worst), where guessing mid-gap is 31% off. That passed our mark. It gave no value for 2 more. The tests of the method as it's run here weren't blind: the calculation, and our rules for which values count, were refined after results on those cases had been seen, though nothing was fitted to them. Formation energies were checked only for 8 interstitial 3d metals in Si, and were 0.43 eV (16%) from measured ones on average, and mostly too low.", "formation_energies": "They are VASP's, all shifted by under 0.01 eV, which is our DFT code's difference from it on single points at a charge of 0, each with its own elements. That is because VASP's PAW files here are lighter."}, "values": {"host_band_gap_in_HSE06_eV": 1.96, "stable_charges": [0], "transition_levels": [], "formation_energy_with_fermi_level_at_valence_band_top_eV": {"+2": 4.91, "0": 4.42}, "formation_energy_with_fermi_level_in_mid_gap_eV": 4.42, "growth_for_these_energies": {"favours_the_defect": "most", "chemical_potentials_from_elements_at_0_K_eV": {"In": -0.05, "B": -0.26}, "in_equilibrium_with": ["solid InP from the Materials Project"]}}, "bader_charges": {"method": "Bader's partition of r²SCAN's density in our DFT code, on VASP's structures and spins, in units of e. They are usually much smaller than formal charges.", "by_the_cell's_charge": {"0": {"guest": 0.8, "atom_that_it_replaces": 0.67, "nearest_neighbours": [{"element": "P", "count": 4, "mean_charge": -0.94, "in_the_perfect_crystal": -0.67}]}}}, "second_code": {"method": "Our DFT code repeated the stable states in r²SCAN as single points on VASP's structures and spins, with its own PAW files and its own energies of the elements. It then searched each for a lower electronic state, with the spin free and the atoms held. The structures, the band edges, any change in a larger supercell and any hydrogen-like estimate are taken from the first calculation, so those aren't checked.", "formation_energy_from_the_elements_in_mid_gap": {"VASP_eV": 4.63, "dft_eV": 4.63, "difference_as_percent": -0.1}, "search_by_charge": {"0": "It found no state more than 0.05 eV lower."}}}, "HSE06": {"method": {"name": "HSE06 supercell at one k-point, with the atoms relaxed from where r²SCAN left them after a search in PBEsol, and corrected for its size, with r²SCAN's changes of energy in a larger supercell of 128 atoms at four k-points", "program": "Our DFT code, after the semilocal runs in VASP 6.6.1, with our own scripts for the search, the relaxations and the size correction", "known_error": "As it's run here, against 18 measured levels of s and p elements on a site (13 in Si or Ge), this method was 0.08 eV off on average, or 9% of the gap (36% at worst), and mostly too high, where guessing mid-gap is 32% off. That passed our mark. The tests of the method as it's run here weren't blind: the calculation, and our rules for which values count, were refined after results on those cases had been seen, though nothing was fitted to them."}, "values": {"stable_charges": null, "transition_levels": null}}, "DD-RSH-CAM": {"method": {"name": "DD-RSH-CAM supercell at one k-point, with the atoms relaxed from where r²SCAN left them after a search in PBEsol, and corrected for its size, with r²SCAN's changes of energy in a larger supercell of 128 atoms at four k-points", "program": "Our DFT code, after the semilocal runs in VASP 6.6.1, with our own scripts for the search, the relaxations and the size correction", "known_error": "As it's run here, against 16 measured levels of s and p elements on a site (13 in Si or Ge), this method was 0.10 eV off on average, or 10% of the gap (42% at worst), and mostly too high, where guessing mid-gap is 31% off. That passed our mark. It gave no value for 2 more. The tests of the method as it's run here weren't blind: the calculation, and our rules for which values count, were refined after results on those cases had been seen, though nothing was fitted to them."}, "values": {"host_band_gap_eV": 1.95, "stable_charges": [0], "further_charges_may_be_stable": true, "transition_levels": []}}}, "agreement": "The functionals r²SCAN and DD-RSH-CAM agree that this defect stays neutral, with no donor or acceptor level. Further charges may be stable in DD-RSH-CAM. The defect has no settled list of charges in HSE06. Levels that aren't settled in HSE06 are left out of this comparison, and may differ more. These results aren't independent: the hybrids start from r²SCAN's structures and spins, or from each other's, and try no other charge, and r²SCAN takes HSE06's band edges.", "formation_energy_from_the_elements_in_mid_gap": {"about": "The guest comes from its element at 0 K, and any atom that it replaces returns to its own, so no compound limits their chemical potentials. The Fermi level is in the middle of HSE06's gap, and each method has its own lowest charge there. The elements have r²SCAN's structures and magnetic orders in each method, but for weak moments and moves worth under 0.05 eV, and any change that r²SCAN found in a larger supercell is added in each. Unless it's noted otherwise, the r²SCAN and rev-vdW-DF2 values are VASP's, shifted by our DFT code's difference from it on single points in r²SCAN. The HSE06 value comes from the same code and supercells as its levels, with no dispersion forces. The rev-vdW-DF2 value comes from single points in VASP on r²SCAN's structures and spins, at each charge within 0.5 eV of the lowest in r²SCAN. HSE06's and rev-vdW-DF2's formation energies haven't been checked against measurements.", "r²SCAN": {"program": "VASP, shifted towards our DFT code", "charge": 0, "energy_eV": 4.63}, "HSE06": {"no_value": "It isn't settled in this method."}, "rev-vdW-DF2": {"program": "VASP, shifted towards our DFT code", "charge": 0, "energy_eV": 4.67}, "agreement": {"on_the_sign": "they agree", "spread_eV": 0.04, "spread_as_percent_of_the_mean_size": 1}}, "explaining_quantities": {"about": "These are for the first supercell, and the charges that came out stable, except those whose energy is only an estimate. Each functional relaxes from the last one's structure, and stops once it's predicted to gain under 8 meV more (16 in r²SCAN, after its first step), so distances may be a few hundredths of an Å off its own minimum, or still the last one's. One k-point can split bonds that should be equal, by as much as 6% for a soft centre in a narrow gap, and so a splitting of that size doesn't show a real distortion. A guest's move off its site may be false too. Orbitals are Kohn–Sham ones at the supercell's one k-point, which misses the band edges, and count from that functional's own valence-band top with no correction for the cell's charge, so they aren't transition levels. The nearest atoms needn't all be bonded.", "host_band_edges_on_r²SCAN's_structure_with_the_mean_potentials_aligned": {"r²SCAN": {"valence_band_top_eV": 0.0, "conduction_band_bottom_eV": 1.44}, "HSE06": {"valence_band_top_eV": -0.38, "conduction_band_bottom_eV": 1.58}}, "host_static_permittivity_in_r²SCAN_principal_values": [8.8, 8.8, 8.8], "r²SCAN": {"moments_and_shares": "within VASP's atomic spheres", "nearest_atoms_of_the_replaced_atom_Å": {"P": [1.96, 1.96, 1.97, 1.97]}, "by_charge": {"0": {"nearest_atoms_Å": {"P": [2.3, 2.3, 2.3, 2.3]}, "guest_off_its_site_Å": 0.05, "largest_move_of_a_host_atom_Å": 0.36, "the_cell's_moment_μB": 0, "highest_filled_orbital": {"eV": 0.12, "percent_on_the_guest": 13}, "lowest_empty_orbital": {"eV": 1.96, "percent_on_the_guest": 6}}}}, "HSE06": {"moments_and_shares": "Hirshfeld's and Voronoi's, in our DFT code", "nearest_atoms_of_the_replaced_atom_Å": {"P": [1.96, 1.96, 1.97, 1.97]}, "by_charge": {"+1": {"is_settled": false, "nearest_atoms_Å": {"P": [2.29, 2.29, 2.33, 2.33]}, "guest_off_its_site_Å": 0.06, "largest_move_of_a_host_atom_Å": 0.35, "the_cell's_moment_μB": 1, "moment_on_the_guest_μB": 0.1, "highest_filled_orbital": {"eV": -0.04, "percent_on_the_guest": 6}, "lowest_empty_orbital": {"eV": 0.63, "percent_on_the_guest": 9}}, "0": {"is_settled": false, "nearest_atoms_Å": {"P": [2.29, 2.29, 2.29, 2.29]}, "guest_off_its_site_Å": 0.05, "largest_move_of_a_host_atom_Å": 0.34, "the_cell's_moment_μB": 0, "highest_filled_orbital": {"eV": 0.02, "percent_on_the_guest": 8}, "lowest_empty_orbital": {"eV": 2.51, "percent_on_the_guest": 2}}}}, "DD-RSH-CAM": {"moments_and_shares": "Hirshfeld's and Voronoi's, in our DFT code", "nearest_atoms_of_the_replaced_atom_Å": {"P": [1.96, 1.96, 1.97, 1.97]}, "by_charge": {"+1": {"is_settled": false, "nearest_atoms_Å": {"P": [2.28, 2.28, 2.34, 2.35]}, "guest_off_its_site_Å": 0.07, "largest_move_of_a_host_atom_Å": 0.35, "the_cell's_moment_μB": 1, "moment_on_the_guest_μB": 0.1, "highest_filled_orbital": {"eV": -0.01, "percent_on_the_guest": 6}, "lowest_empty_orbital": {"eV": 0.8, "percent_on_the_guest": 8}}, "0": {"no_atom_moved_in_this_functional": true, "nearest_atoms_Å": {"P": [2.3, 2.3, 2.3, 2.3]}, "guest_off_its_site_Å": 0.05, "largest_move_of_a_host_atom_Å": 0.36, "the_cell's_moment_μB": 0, "highest_filled_orbital": {"eV": 0.06, "percent_on_the_guest": 8}, "lowest_empty_orbital": {"eV": 2.49, "percent_on_the_guest": 2}}}}}, "structure": {"host": {"relaxed_in": "r²SCAN", "relaxed_by": "our DFT code", "cell": {"a": 4.536}, "sites": [["B", "4a", 0, 0, 0], ["P", "4c", 0.25, 0.25, 0.25]], "starting_structure": "a measured one from the Crystallography Open Database"}, "defect_in_r²SCAN": {"supercell_vectors_Å": [[-6.804, 0.0, 6.804], [0.0, 6.804, 6.804], [-6.804, 6.804, 0.0]], "the_16_nearest_atoms_from_the_guest_by_charge_Å": {"0": [["P", -1.34, 1.35, -1.29], ["P", 1.34, -1.35, -1.29], ["P", 1.3, 1.31, 1.37], ["P", -1.31, -1.31, 1.37], ["B", 2.31, -0.01, -2.26], ["B", -0.01, 2.31, -2.25], ["B", 0.01, -2.31, -2.25], ["B", -2.31, 0.01, -2.26], ["B", 2.3, -2.31, 0.05], ["B", -2.3, 2.3, 0.05], ["B", 2.3, 2.31, 0.05], ["B", -2.3, -2.31, 0.05], ["B", 2.3, -0.01, 2.35], ["B", -0.01, 2.3, 2.35], ["B", -2.3, 0.0, 2.35], ["B", 0.0, -2.3, 2.35]]}}}, "notes": {"on all the methods": ["Charges from +2 to −2 were calculated, in a supercell of 54 atoms whose images lie 9.6 Å apart. There, at one mean-value k-point, away from Γ, VASP relaxed 28 defect structures with PBEsol, and then, with r²SCAN, the best at each charge that the defect held. A relaxation stops, often at its first step in the second functional, once it is predicted to gain under 4 meV more in the first or 8 meV in the second (16 after its first step), and that gain is counted. One that runs out of steps may have up to 50 meV left. The size correction (after Kumagai and Oba) uses a static permittivity of 8.8. Of the structures in PBEsol, 12 began from random distortions, at charges of +2, +1 and 0. Where PBEsol left other forms near the best there, the lowest few were relaxed in r²SCAN too. That stage found no clearly lower state that is counted.", "An electron that might trap itself beside it wasn't sought.", "At a charge of 0 the larger supercell changed the energy by far more than is usual, so the two cells may have relaxed to different structures, and the energies and levels there are less sure.", "Every value leaves out spin–orbit coupling, which in r²SCAN hardly changes the host's gap.", "The host was relaxed with its symmetry kept. On a coarser k-mesh that both codes took, VASP's gap with the supercell's PAW files differs from our DFT code's in HSE06 by −0.009 eV (−0.5%), and in DD-RSH-CAM by +0.012 eV (+0.6%).", "DD-RSH-CAM's share of exact exchange comes from the electronic permittivity in r²SCAN, and wasn't made self-consistent. Fitted to the screening in the random-phase approximation on r²SCAN's bands, its inverse range is 1.42 Å⁻¹.", "The search can still miss a lower structure. In 91 settled defects of a random sample, twelve further random starting structures at each charge that they held lowered the least energy at some Fermi level by over 0.1 eV in 11, in r²SCAN's first supercell. The median of those falls was 0.4 eV (17% of the gap), and the largest 1.9 eV. Counting unstable charges too, 27 of 424 states fell by over 0.1 eV. This record's values include no such further random structures.", "To scale any error here, 0.1 eV is 5.1% of this crystal's gap in HSE06. The tests and other runs of ours that the methods' notes cite mostly used earlier builds of the programs."], "on r²SCAN": ["Aligned by the mean electrostatic potential, HSE06's valence-band top lies 0.38 eV below r²SCAN's, and its conduction-band bottom 0.14 eV above r²SCAN's, whose gap is 1.44 eV with the supercell's settings. Unless it is said below, a deep level stays put while those edges move, so its depth changes by that edge's shift.", "With r²SCAN, VASP also relaxed the states that are stable or nearly so in a larger supercell, of 128 atoms whose images lie 12.8 Å apart, and corrected them likewise. That changed their energies by −0.38 eV at +1 and −0.47 eV at 0. In that cell they and the perfect crystal were last relaxed with four k-points in place of one, which by itself changed their energies by up to 0.01 eV, except that a state with a trapped or a widely spread carrier kept one, and takes that change from a state without it. The results include those changes, while the structures are the first cell's. Any other charge takes the change of the nearest one that was repeated. Counting from the valence-band top, the first cell alone gave no level in the gap. A still larger cell might move the formation energy by up to as much again, either way.", "The defect is neutral at every Fermi level, with no level in the gap. No positive state was found to be stable in the gap (though the crossing (+1/0) lies only 0.09 eV inside the valence band).", "At a charge of 0, it has 4 P at 2.30 Å, where B had 4 P at 1.96 Å.", "These numbers aren't settled, and are only for information. With the Fermi level at the valence-band top, the formation energy came out at 4.51 eV at a charge of +1.", "The supercell's shape and volume were held, and the strain around this In reaches its images, so the formation energies may be too high or too low.", "At a charge of +2, where it isn't stable, the last carriers may be the band's own, which only so small a cell holds near the defect.", "The chemical potentials rest on energies at 0 K in r²SCAN, by our DFT code, of the elements, the host and any competing phases, each relaxed within its symmetry and searched for lower magnetic states in small cells. Those phases were picked from lists of known and predicted crystals by earlier calculations and learned potentials' estimates, so one may have been missed. Unmeasured cells that seem to be only the host with a little of the guest weren't counted.", "The formation energy depends only on the difference between the two chemical potentials, and other pairs may give the same.", "Only the nearest neighbours are listed, so longer bonds may be left out."], "on HSE06": ["Our DFT code then relaxed the perfect cell and three of the defect's structures in HSE06, on the same lattice. The perfect cell's atoms hardly moved. The valence-band top is the perfect cell's highest level, moved by HSE06's step from its k-point to the true top, and the gap of 2.0 eV is HSE06's by our DFT code.", "At each structure's end our DFT code searched for a lower electronic state, with the net spin free. The atoms were held in that search, so it can miss a state that is lower only once they have moved. For the states that count it found none more than 0.03 eV lower.", "With r²SCAN, VASP also relaxed the states that are stable or nearly so in a larger supercell, of 128 atoms whose images lie 12.8 Å apart, and corrected them likewise. That changed their energies by −0.38 eV at +1 and −0.47 eV at 0. In that cell they and the perfect crystal were last relaxed with four k-points in place of one, which by itself changed their energies by up to 0.01 eV, except that a state with a trapped or a widely spread carrier kept one, and takes that change from a state without it. HSE06 wasn't run in that cell, and its energies at those charges are given the same changes. Any other charge takes the change of the nearest one that was repeated.", "Its levels in HSE06 aren't settled, since at a charge of +1 a carrier has a wide orbital, which in so small a cell gains up to 0.2 eV too much by exchange with itself.", "Counting from the valence-band top, the study from r²SCAN's energies, in the same gap, has no level in the gap.", "These further numbers aren't settled. By HSE06's own states, at +2, +1 and 0, (+1/0) lies 0.05 eV above the valence-band top. The energy of so spread a hole depends on the cell. At its one k-point, the perfect crystal's highest filled level lies 0.38 eV below the valence-band top, and the hole gains up to 0.21 eV by exchange with itself."], "on DD-RSH-CAM": ["Our DFT code then relaxed the perfect cell and three of the defect's structures in DD-RSH-CAM, on the same lattice. The perfect cell's atoms hardly moved. The valence-band top is the perfect cell's highest level, moved by DD-RSH-CAM's step from its k-point to the true top, and the gap of 2.0 eV is DD-RSH-CAM's by our DFT code. DD-RSH-CAM's share of exact exchange falls from 100% at short range to 11% at long range, which is the inverse of the crystal's electronic permittivity, and is half way between at 0.3 Å.", "A charge of +1 isn't counted, since its last carriers may belong to the host, and stay near the defect only in so small a cell. But it may be a real state of the defect.", "At each structure's end our DFT code searched for a lower electronic state, with the net spin free. The atoms were held in that search, so it can miss a state that is lower only once they have moved. For the states that count it found none more than 0.03 eV lower.", "With r²SCAN, VASP also relaxed the states that are stable or nearly so in a larger supercell, of 128 atoms whose images lie 12.8 Å apart, and corrected them likewise. That changed their energies by −0.38 eV at +1 and −0.47 eV at 0. In that cell they and the perfect crystal were last relaxed with four k-points in place of one, which by itself changed their energies by up to 0.01 eV, except that a state with a trapped or a widely spread carrier kept one, and takes that change from a state without it. DD-RSH-CAM wasn't run in that cell, and its energies at those charges are given the same changes. Any other charge takes the change of the nearest one that was repeated.", "As the Fermi level rises through the gap, the defect's charge seems to go from +1 to 0. (+1/0) isn't settled, and came out 0.14 eV above the valence-band top and 1.82 eV below the conduction-band bottom. No negative state was found to be stable in the gap.", "Counting from the valence-band top, the study from r²SCAN's energies, in HSE06's gap of 2.0 eV, has no level in the gap.", "At a charge of 0, it has 4 P at 2.30 Å, where B had 4 P at 1.96 Å. At a charge of +1, with one unpaired electron and 54% of the atoms' spin on three P, one In and two B, it has 4 P at 2.28 to 2.35 Å, where B had 4 P at 1.96 Å.", "The defect's own relaxation in DD-RSH-CAM gained 0.01 eV at +2, 0.00 eV at +1 and 0.00 eV at 0.", "Only the nearest neighbours are listed, so longer bonds may be left out."]}, "run_times": ["HSE06 single point, with a search for lower states, in our DFT code (54 atoms): 39 s on 8 vCPUs (AMD EPYC).", "HSE06 relaxation, with a search for lower states, in our DFT code, 4 runs (54 atoms): 28 to 225 s each on 8 vCPUs (AMD EPYC).", "HSE06 band edges of the host in our DFT code (2 atoms): 4 s on 16 vCPUs (AMD EPYC).", "DD-RSH-CAM single point, with a search for lower states, in our DFT code (54 atoms): 41 s on 8 vCPUs (AMD EPYC).", "DD-RSH-CAM relaxation, with a search for lower states, in our DFT code, 4 runs (54 atoms): 19 to 164 s each on 8 vCPUs (AMD EPYC).", "DD-RSH-CAM band edges of the host in our DFT code (2 atoms): 5 s on 16 vCPUs (AMD EPYC).", "r²SCAN single point, with a search for lower states, in our DFT code, 2 runs (54 atoms): 19 to 23 s each on 8 vCPUs (AMD EPYC).", "r²SCAN single point of a reference in our DFT code, 2 runs (1 to 12 atoms): 4 to 5 s each on 8 vCPUs (AMD EPYC)."]}